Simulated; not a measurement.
{"formula": "Sr2VO4Cl", "space_group": "Pbcm", "property": "elastic stiffness", "method": {"name": "r²SCAN, from the stresses under strains of about 1% with the atoms relaxed, at 0 K", "program": "dft", "known_error": "In our tests of r²SCAN on semiconductors and insulators without moments, the bulk modulus was typically 6% from the measured one (167 crystals), and the shear modulus 4%, mostly too high (57)."}, "notes": ["The constants are the independent ones, in Voigt's notation, with x along a and y in the plane of a and b.", "The first three moduli are a polycrystal's, as Hill's means of Reuss's and Voigt's bounds, and they give the sound speeds and the Debye temperature. The hydrostatic bulk modulus is a single crystal's, in the limit of zero pressure. The minimum conductivity is Cahill's estimate of what vibrations alone would carry in the same solid fully disordered, at high temperature, and isn't the crystal's.", "An elastically stable crystal can still have unstable vibrations.", "The remaining notes are on the crystal's structure and ground state.", "In our tests on thirteen oxides of pentavalent V, the gap in r²SCAN was from 13% narrower than the measured one to 30% wider, and more often wider."], "structure": {"cell": {"a": 6.554, "b": 7.505, "c": 11.493}, "sites": [["Sr", "4c", 0.1242, 0.25, 0], ["Sr", "4d", 0.364, 0.5335, 0.25], ["V", "4c", 0.6272, 0.25, 0], ["O", "8e", 0.2168, 0.5738, 0.0293], ["O", "8e", 0.4716, 0.2259, 0.619], ["Cl", "4d", 0.0121, 0.8118, 0.25]], "relaxed_in": "r²SCAN", "starting_structure": "a calculated one from the Materials Project"}, "values": {"bulk_modulus_GPa": 55.4, "shear_modulus_GPa": 33.4, "young_modulus_GPa": 83.3, "poisson_ratio": 0.25, "elastically_stable": true, "elastic_constants_GPa": {"C11": 106, "C12": 33.0, "C13": 13.1, "C22": 125, "C23": 36.3, "C33": 109, "C44": 34.2, "C55": 21.6, "C66": 30.9}, "density_g_per_cm3": 3.83, "hydrostatic_bulk_modulus_GPa": 54.7, "bulk_modulus_bounds_GPa": [54.7, 56.1], "shear_modulus_bounds_GPa": [32.2, 34.5], "universal_anisotropy_index": 0.4, "bulk_over_shear_modulus": 1.66, "young_moduli_along_x_y_z_GPa": [97.3, 105, 98.5], "linear_compressibilities_along_x_y_z_per_TPa": [7.31, 4.04, 6.94], "longitudinal_sound_speed_km_per_s": 5.11, "transverse_sound_speed_km_per_s": 2.95, "mean_sound_speed_km_per_s": 3.28, "debye_temperature_K": 375, "minimum_lattice_thermal_conductivity_W_per_m_K": 0.9}, "ground_state": {"method": "r²SCAN", "program": "dft", "energy_above_hull_meV_per_atom": 0, "magnetic_order": "none"}, "run_times": {"this_property": ["r²SCAN relaxation in a fixed cell for the elastic constants, 7 runs (32 atoms, 36 k-points): from 23 s (4 steps) to 32 s (5 steps) on 16 vCPUs (AMD EPYC), summing to 3.4 min."]}}